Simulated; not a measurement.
{"formula": "Ba3Rh2MoO9", "space_group": "P6_3/mmc", "property": "large polarons", "method": {"name": "r²SCAN, by Fröhlich's model and Feynman's solution of it, from the band masses, the Born charges and the vibrations at Γ", "program": "dft", "known_error": "In our tests on six simple semiconductors and halides, the electrons' coupling lay within 20% of the value that follows from measurements in five (listed by Devreese, arXiv:cond-mat/0004497) and was half of it in CuCl (whose measured phonon we took from memory), and holes, edges of d or f bands and compounds of Pb, Bi or Po weren't tested."}, "notes": ["Masses are in electron masses, at the polar phonons' energy from each band edge, and α is the Fröhlich coupling. The model leaves out short-range forces, which can trap a carrier whatever its α.", "The remaining notes are on the crystal's structure and ground state.", "In our tests on compounds of Rh, Ir, Pd, Pt or Au with oxygen or a halogen, the gap in r²SCAN was typically 30 to 50% narrower than HSE06's, which may itself be too wide."], "caution": "Some of these results are doubtful; see the notes after them.", "values": {"electron_frohlich_coupling": null, "electron_polaron_binding_meV": null, "electron_polaron_mass_m_e": null, "hole_frohlich_coupling": 2.74, "hole_polaron_binding_meV": 137, "hole_polaron_mass_m_e": 5.8, "mean_longitudinal_polar_phonon_meV": 48}, "structure": {"cell": {"a": 5.721, "c": 14.302}, "sites": [["Ba", "2b", 0, 0, 0.25], ["Ba", "4f", "1/3", "2/3", 0.0971], ["Rh", "4f", "1/3", "2/3", 0.6561], ["Mo", "2a", 0, 0, 0], ["O", "6h", 0.515, 0.03, 0.25], ["O", "12k", 0.1592, 0.3184, 0.5768]], "relaxed_in": "r²SCAN", "starting_structure": "a guess, made by putting other elements into another crystal's structure, and relaxing or resizing it with learned potentials"}, "ground_state": {"method": "r²SCAN", "program": "dft", "energy_above_hull_meV_per_atom": 0, "magnetic_order": "none"}, "notes_on_the_results": {"notes": ["ε∞ is 7.45 and ε₀ is 21.9, and 1/ε∞ − 1/ε₀, as a mean over directions, is 0.0885. The longitudinal polar modes that screen most lie between 19 and 89 meV. One mean stands for them only roughly.", "Electrons, at M: by our interpolation, one of their bands is flat, or curves the other way, in some direction, so no mass is given, and the model isn't applied.", "Holes, at M: the conductivity mass is 3.3, and α uses ⟨√m⟩² = 3.0. Summed over the polar modes, α is 2.74, and with a mean phonon of 48 meV the length √(ħ/2mω) is 5.1 Å. The polaron is bound by 137 meV, and its mass is 5.8. So heavy a carrier, with so short a length, may really be a small polaron, which this model doesn't describe.", "Each band within 0.12 eV of an edge is calculated out to 0.4 Å⁻¹ from it, and interpolated smoothly between the calculated directions. The conductivity mass is from the carriers' mean squared speed in those bands, by Boltzmann's weights. Their kT is set to two fifths of the phonons' energy, so that a parabolic band's current would be carried at that energy.", "For the coupling and the range of masses, a band is taken as a parabola in each direction, which understates α and the polaron's mass where it flattens further out. Where it doesn't reach the phonons' energy, the parabola is fitted where it comes nearest to that, and is rough. In the coupling, a split-off band counts by its Boltzmann factor at 300 K, or is left out if it's over 0.04 eV away and flat in some direction. A polaron's mass is the conductivity mass times the factor that Feynman's whole solution gives for the ellipsoid that best fits its band.", "With so narrow a calculated gap, ε∞ and a light band's mass can be far off, and the polarons' values with them."]}, "run_times": {"this_property": ["r²SCAN DFPT Γ-point phonons, permittivity and Born charges with their ground state (30 atoms, 108 k-points, further k-points of its own for the field's response): 97 s on 16 vCPUs (AMD EPYC).", "r²SCAN single point with band energies (30 atoms, 32 k-points, bands at 49 k-points): 26 s on 16 vCPUs (Intel Xeon).", "r²SCAN single point with band energies, 2 runs (30 atoms, 32 k-points, bands at 3 k-points): 19 to 24 s each on 4 vCPUs (Intel Xeon).", "Together these used 36 vCPU-minutes."]}}